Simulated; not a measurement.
{"formula": "RbDyO2", "space_group": "R-3m", "property": "band gap under pressure", "method": {"name": "r²SCAN, from cells of slightly less and more volume with the shape and atoms relaxed, at 0 K", "program": "our DFT code", "known_error": "In our tests of r²SCAN on nine mostly stiff crystals without moments, the gap's dE/d ln V was on average 1.0 eV from the measured one and its dE/dP 7 meV per GPa, though a soft crystal's error per GPa can be many times that; none of those tests used our PAW files with 4f in the core."}, "notes": ["With 4f held in the core, the band edges are those of the other electrons, and the real crystal may have a 4f level between them.", "The remaining notes are on the crystal's structure and ground state.", "Dy is calculated as trivalent, with its 4f electrons held in the core, so their moment and levels are left out. Its PAW file is pslibrary's, regenerated with an added f projector that was set by agreement with VASP.", "The gap in r²SCAN is usually too narrow, but the 4f levels that are left out, above all Pr's and Tb's, can really lie inside a wide gap, and make the real one narrower still."], "caution": "Some of these results are doubtful; see the notes after them.", "structure": {"cell": {"a": 3.478, "c": 19.527}, "sites": [["Rb", "3a", 0, 0, 0], ["Dy", "3b", 0, 0, 0.5], ["O", "6c", 0, 0, 0.2253]], "relaxed_in": "r²SCAN", "starting_structure": "a measured one from the Crystallography Open Database"}, "values": {"gap_slope_with_pressure_meV_per_GPa": 8.9, "gap_slope_with_log_volume_eV": -0.78, "least_direct_gap_slope_with_log_volume_eV": -0.12, "hydrostatic_bulk_modulus_GPa": 88.6}, "ground_state": {"method": "r²SCAN", "program": "our DFT code", "energy_above_hull_meV_per_atom": 0, "band_gap_eV": 4.08, "magnetic_order_without_4f_moments": "none"}, "notes_on_the_results": {"notes": ["With 2% less and more volume (steps of 0.02 in ln V), and the shape and atoms relaxed, the pressure changes by +1.86 and −1.69 GPa, which is a bulk modulus of 88.6 GPa. Each 1% of volume changes a by 0.29% and c by 0.43%.", "The r²SCAN gap changes by +14 meV when squeezed and by −18 meV when stretched, so dE/d ln V is −0.78 eV and dE/dP is 8.9 meV per GPa.", "The least direct gap changes by −1 meV when squeezed and by −5 meV when stretched, so its dE/d ln V is −0.12 eV and its dE/dP is 1.4 meV per GPa. The two sides differ, so that slope is rough.", "A slope of under 1 eV in the volume is within the method's error, so even its sign is unsure."]}, "run_times": {"this_property": ["Our DFT code, r²SCAN relaxation in a fixed cell, 5 runs (4 atoms, 578 k-points): from 8 s (1 step) to 14 s (3 steps) on 4 vCPUs (AMD EPYC), summing to 54 s.", "Our DFT code, r²SCAN single point with band energies, 3 runs (4 atoms, 196 k-points, bands at 57 k-points): 6 to 7 s each on 4 vCPUs (AMD EPYC), summing to 19 s.", "Together these used 4.9 vCPU-minutes."]}}